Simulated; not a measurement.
{"formula": "CrNi2Cu", "space_group": "P4/mmm", "property": "relaxed structure and formation energy", "method": {"name": "r²SCAN", "program": "dft", "known_error": "On magnetic metals in our tests, it missed measured formation enthalpies by 0.08 eV per atom and volumes by 2% on average. Its competing phases and elements may have used any of our builds. Put on one zero, their energies agreed within 0.13 meV per atom in nine of ten, but about one magnetic run in fifty ended in another state."}, "notes": ["A learned potential took the relaxation's first steps, and DFT finished it. No distortion of lower symmetry was looked for, except any that an order of spins or orbitals brings, so the crystal may be unstable against one.", "The hull is built from a list of measured and predicted phases of these elements, in the same method. Most of those were relaxed by a learned potential and then loosely by DFT, which in a few left the potential's cell as it was.", "In our tests the cohesive energies of 22 transition metals missed by 0.4 eV per atom on average, and a compound carries its elements' errors in proportion.", "The states at the Fermi level are averaged over about 0.1 eV.", "The formation energy is relative to antiferromagnetic bcc Cr, ferromagnetic fcc Ni and fcc Cu.", "Our list of phases has no other structure of this formula, so none was compared.", "r²SCAN puts the magnetic metals Cr, Fe and Co too low in energy beside many of their compounds, so one that has been made can seem unstable, most of all where that element is among its competing phases. In our tests, the formation energies of CoSb, Co₂P, Zr₂Co, HfCo₂, FeGe, FeSi and Cr₃Si lay about 0.1 to 0.2 eV per atom above measured ones, but those of Pt's alloys with Cr or Fe (CrPt₃, FePt, FePt₃ and Fe₃Pt) lay about as far below.", "r²SCAN can give a metal moments that are too large, or that the real one lacks, and can choose the wrong order."], "structure": {"cell": {"a": 2.527, "c": 7.029}, "sites": [["Cr", "1a", 0, 0, 0], ["Ni", "2h", 0.5, 0.5, 0.2534], ["Cu", "1b", 0, 0, 0.5]], "relaxed_in": "r²SCAN", "before_relaxation": {"source": "a calculated one from the Alexandria database", "space_group": "P4/mmm", "cell": {"a": 2.506, "c": 7.14}, "sites": [["Cr", "1a", 0, 0, 0], ["Ni", "2h", 0.5, 0.5, 0.244], ["Cu", "1b", 0, 0, 0.5]]}}, "values": {"formation_energy_eV_per_atom": 0.023, "energy_above_hull_meV_per_atom": 23, "cohesive_energy_eV_per_atom": 4.15, "band_gap_eV": 0.0, "states_at_fermi_level_per_eV_per_atom": 0.58, "unenhanced_sommerfeld_coefficient_mJ_per_K2_per_mol_of_atoms": 1.36, "density_g_per_cm3": 8.62, "volume_Å3_per_atom": 11.22, "magnetic_order": "antiferromagnetic", "kind_of_order_is_decided_in_this_method": true, "net_moment_μB_per_formula_unit": 0.0, "dimensions_of_bonding": 3, "is_polar": false, "nearest_neighbours_Å": {"Ni–Cu": 2.49, "Cr–Ni": 2.52}, "neighbours": {"Cr": "8 Ni at 2.52 Å and 4 Cr at 2.53 Å [cuboctahedron]", "Ni": "4 Cu at 2.49 Å, 4 Cr at 2.52 Å and 4 Ni at 2.53 Å [cuboctahedron]", "Cu": "8 Ni at 2.49 Å and 4 Cu at 2.53 Å [cuboctahedron]"}, "shortest_distances_of_other_pairs_Å": {"Cr–Cu": 3.51}, "lowest_mixture_of_other_formulas": [{"formula": "Ni", "share_of_atoms": 0.5}, {"formula": "Cr", "share_of_atoms": 0.25}, {"formula": "Cu", "share_of_atoms": 0.25}], "energy_above_that_mixture_meV_per_atom": 23}, "run_times": {"relaxation_and_ground_state": ["The learned potential PET-OMat, first guess at the structure, which DFT may not use (4 atoms): 10 s on 4 vCPUs (AMD EPYC).", "r²SCAN single point, 25 runs: from 5 s (4 atoms, 968 k-points, light settings) to 33 s (16 atoms, 256 k-points, spin-polarised, light settings) on 4 vCPUs (AMD EPYC), summing to 5.9 min.", "r²SCAN single point, 3 runs (16 atoms, 256 k-points, spin-polarised, light settings): 17 to 21 s each on 16 vCPUs (AMD EPYC), summing to 56 s.", "r²SCAN relaxation, 4 runs (4 atoms, 864 k-points, spin-polarised): from 30 s (8 steps) to 37 s (9 steps) on 4 vCPUs (AMD EPYC), summing to 2.2 min.", "r²SCAN relaxation, 6 runs: from 9 s (4 atoms, 4,704 k-points, 4 steps) to 64 s (16 atoms, 256 k-points, spin-polarised, 9 steps) on 16 vCPUs (AMD EPYC), summing to 2.2 min.", "r²SCAN single point with band energies (8 atoms, 1,125 k-points, bands at 223 k-points, spin-polarised): 19 s on 16 vCPUs (AMD EPYC).", "Together these used 89 vCPU-minutes."]}}